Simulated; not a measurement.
{"material": "amorphous Ti₄₂Bi₃₃Nb₂₅ oxide", "nominal_atomic_percent": {"Bi": 11.15, "Nb": 8.45, "O": 66.22, "Ti": 14.19}, "how_its_cells_were_made": "The learned potential PET-MAD-S 1.6 cooled 6 melts of about 102 atoms (starting temperature 3500 to 4100 K) at 77 to 90 K/ps, with its pressure corrected to DFT's, to 45% of their starting temperature, and then to 300 K in a few ps. VASP, in r²SCAN+rVV10 without spin, then relaxed each glass's atoms and volume at 0 K. Springs kept the hot anions from pairing. So fast a quench leaves more disorder than a real glass has, and the composition may really crystallise or unmix.", "cell": "Number 5 of 6. One cell's values scatter about the glass's.", "atoms_in_the_cell": {"Bi": 12, "Nb": 8, "O": 68, "Ti": 15}, "structure": {"method": "A learned potential's quench, last relaxed in r²SCAN+rVV10 by our DFT code.", "cubic_cell_side_angstrom": 11.065, "positions_angstrom": {"Bi": [[3.12, 5.47, 9.77], [0.73, 8.05, 3.77], [10.55, 4.06, 4.24], [7.65, 1.54, 6.2], [7.16, 0.0, 10.06], [0.17, 6.25, 0.79], [6.0, 3.41, 0.55], [2.91, 3.54, 3.18], [3.33, 0.35, 1.18], [8.3, 7.59, 10.74], [10.72, 7.17, 7.77], [2.94, 8.98, 9.8]], "Nb": [[9.18, 1.54, 1.85], [2.11, 4.1, 6.97], [5.58, 1.16, 3.57], [0.05, 10.78, 6.35], [0.78, 2.73, 0.65], [8.69, 6.75, 3.09], [7.51, 4.76, 8.57], [5.82, 9.03, 2.11]], "O": [[5.38, 0.36, 5.42], [7.45, 7.91, 1.9], [7.42, 4.95, 10.35], [1.62, 10.22, 2.03], [9.29, 0.86, 9.38], [10.03, 3.16, 1.03], [0.8, 3.82, 2.61], [8.76, 3.36, 8.19], [8.59, 4.76, 3.53], [0.7, 9.75, 10.49], [2.14, 1.93, 1.94], [0.26, 2.67, 9.75], [6.16, 6.14, 7.75], [9.09, 6.2, 1.28], [1.45, 0.81, 5.76], [7.0, 8.25, 6.62], [1.73, 4.27, 0.13], [9.76, 1.26, 6.76], [0.85, 2.74, 7.39], [10.12, 10.66, 4.78], [0.58, 0.38, 8.32], [4.74, 10.53, 2.88], [1.03, 5.39, 7.73], [10.07, 9.52, 7.83], [3.66, 5.4, 7.2], [7.62, 1.91, 0.81], [4.68, 8.02, 5.28], [4.93, 2.01, 1.96], [6.25, 4.57, 2.29], [9.26, 8.42, 3.85], [4.21, 2.93, 6.48], [5.02, 1.46, 10.08], [4.95, 7.23, 2.75], [4.43, 7.41, 9.42], [7.74, 10.53, 5.75], [4.66, 9.2, 7.36], [7.39, 0.63, 3.28], [8.6, 6.27, 8.12], [10.37, 7.04, 10.02], [9.42, 10.62, 2.26], [2.49, 6.69, 2.77], [3.0, 3.25, 8.71], [3.34, 0.85, 7.8], [4.28, 5.45, 0.55], [7.13, 4.65, 6.11], [5.82, 3.69, 8.36], [2.36, 7.14, 5.27], [9.43, 6.58, 5.79], [6.65, 9.25, 3.96], [4.85, 5.16, 4.76], [10.92, 8.24, 1.65], [6.41, 1.02, 7.88], [10.68, 6.24, 3.42], [2.14, 8.15, 8.05], [6.5, 10.16, 0.86], [7.13, 6.56, 4.31], [6.75, 8.99, 9.31], [2.11, 1.34, 10.59], [3.19, 10.11, 5.41], [9.08, 9.67, 10.63], [4.29, 8.68, 0.89], [10.81, 0.89, 0.83], [6.27, 2.82, 4.32], [1.94, 4.07, 5.11], [3.59, 1.7, 4.2], [9.54, 2.21, 3.51], [0.95, 9.14, 6.04], [2.26, 7.25, 10.99]], "Ti": [[4.88, 1.94, 8.39], [1.88, 1.73, 8.87], [10.16, 2.17, 8.38], [8.56, 10.14, 3.94], [3.97, 6.73, 4.29], [5.12, 4.5, 6.63], [10.36, 10.35, 9.39], [5.74, 7.99, 8.24], [0.07, 10.06, 1.19], [3.32, 0.78, 5.8], [3.66, 6.97, 1.35], [2.92, 8.57, 6.36], [6.03, 9.54, 5.68], [7.72, 6.53, 6.19], [6.72, 4.6, 3.98]]}}, "density": {"method": "The volume that VASP's r²SCAN+rVV10 gave after the learned potential's quench.", "known_error": "It was 4% from the measured density (root mean square) in 45 oxide glasses and dense films.", "g_per_cm3": 6.2}, "thermal_conductivity": {"method": "Calculated by the harmonic theory of Allen and Feldman, in r²SCAN+rVV10 without spin, by our plane-wave PAW DFT code. That relaxed the cell's atoms again at its volume, to 0.003 eV/Å, and found its force constants by perturbation theory, at 500 eV and Γ. They were interpolated to 4×4×4 wavevectors, with the long-ranged forces of the Born charges. A mode's diffusivity sums its couplings to the others by the heat flux, and we gave that sum's delta function a Gaussian's standard deviation of 1 meV, which is four spacings of the lower half of the modes. The modes have Bose–Einstein statistics, and the structure is frozen at every temperature. Anharmonicity, the long free paths of sound waves, any electrons' heat and a film's interfaces are left out.", "known_error": "It usually reads low, and it failed its check on films. For about 55 bulk oxide glasses at room temperature, it gave a median 0.8 of the measured value, and 0.65 to 1.1 for eight in ten. About a quarter of those were measured as diffusivities, which we multiplied by our own heat capacities. For 19 oxide and nitride films the median was 0.8 too, but that range was 0.5 to 1.6, and it predicted the changes between one laboratory's films no better than assuming none. In–Zn and In–Ga–Zn oxides read 0.45 to 0.75, and no oxide of Hf or Zr could be checked. Other temperatures are nearly unchecked, and the cold values can be much lower still, as Si₃N₄'s was at 100 K.", "at_300_k_w_per_m_k": 0.795, "along_x_y_and_z_at_300_k_w_per_m_k": [0.796, 0.773, 0.816], "by_temperature_w_per_m_k": {"100 K": 0.372, "150 K": 0.531, "200 K": 0.649, "250 K": 0.734, "300 K": 0.795, "400 K": 0.872, "500 K": 0.915, "600 K": 0.941}}, "dielectric_response": {"method": "Perturbation theory in r²SCAN+rVV10 by our DFT code, on a shifted 2×2×2 mesh, with the ions' part from the harmonic modes at Γ. One soft mode can dominate that part in a cell.", "known_error": "These weren't themselves checked against measurements. In 356 oxide cells both constants were a median 2% above those of a method in VASP, whose static constant erred by about 25% against measured oxides. That one was 1.6 to 1.8 times too high for five of nine films with much La or Zr, and only 0.4 to 0.6 of the four highest measured constants, those of Nb₂O₅, SrTa₂O₆, LaLuO₃ and a bismuth borate.", "electronic_dielectric_constant": 5.57, "static_dielectric_constant": 37.9, "mean_born_charges_e": {"Bi": 4.71, "Nb": 6.31, "O": -2.7, "Ti": 5.1}}, "run_times": ["r²SCAN+rVV10 relaxation, perturbation theory with a field and Allen–Feldman sums in our DFT code (103 atoms): 723 s on 16 vCPUs (AMD EPYC)."]}